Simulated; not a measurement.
{"formula": "Cs2AgF4", "space_group": "I4/mmm", "property": "relaxed structure and formation energy", "method": {"name": "r²SCAN", "program": "dft", "known_error": "On oxides and halides in our tests, it missed measured formation enthalpies by 0.07 eV per atom and volumes by 1% on average. Its competing phases and elements may have used one too. Put on one zero, their energies agreed within 0.13 meV per atom in nine of ten, but about one magnetic run in fifty ended in another state."}, "notes": ["A learned potential took the relaxation's first steps, and DFT finished it. No distortion of lower symmetry was looked for, except any that an order of spins or orbitals brings, so the crystal may be unstable against one.", "The hull is built from a list of measured and predicted phases of these elements, in the same method. Most of those were relaxed by a learned potential and then loosely by DFT, which in a few left the potential's cell as it was.", "In our tests the cohesive energies of 22 transition metals missed by 0.4 eV per atom on average, and a compound carries its elements' errors in proportion.", "The states at the Fermi level are averaged over about 0.1 eV.", "A label such as F1 counts that element's sites, in the structure's order.", "The formation energy is relative to bcc Cs, fcc Ag and F₂ molecules.", "A real form can lie above another if it is made at high pressure or temperature. DFT can also misrank two forms, as r²SCAN puts rutile above anatase, and hcp Co above bcc.", "Without a U, r²SCAN can turn an insulating oxide or halide with moments into a metal.", "r²SCAN can give a metal moments that are too large, or that the real one lacks, and can choose the wrong order."], "caution": "Some of these results are doubtful; see the notes after them.", "values": {"formation_energy_eV_per_atom": -2.311, "energy_above_hull_meV_per_atom": 12, "cohesive_energy_eV_per_atom": 3.42, "band_gap_eV": 0.0, "states_at_fermi_level_per_eV_per_atom": 0.12, "unenhanced_sommerfeld_coefficient_mJ_per_K2_per_mol_of_atoms": 0.27, "density_g_per_cm3": 5.11, "volume_Å3_per_atom": 20.88, "magnetic_order": "ferromagnetic", "kind_of_order_is_decided_in_this_method": false, "net_moment_μB_per_formula_unit": 1.0, "dimensions_of_bonding": 3, "is_polar": false, "nearest_neighbours_Å": {"Ag–F": 2.14, "Cs–F": 3.0}, "neighbours": {"Cs": "9 F (1 at 3.00, 4 at 3.06 and 4 at 3.18 Å)", "Ag": "6 F (2 at 2.14 and 4 at 2.25 Å) [AgF₆ octahedron]", "F1": "2 Ag at 2.25 Å (180° apart) and 4 Cs at 3.06 Å", "F2": "1 Ag at 2.14 Å and 5 Cs (1 at 3.00 and 4 at 3.18 Å)"}, "shortest_distances_of_other_pairs_Å": {"Cs–Ag": 3.8}, "lowest_mixture_of_other_formulas": [{"formula": "Cs3Ag2F7", "space_group": "Ccce", "share_of_atoms": 0.857, "formation_energy_eV_per_atom": -2.225, "structure_is_by_analogy": true}, {"formula": "CsF", "space_group": "Fm-3m", "share_of_atoms": 0.143, "formation_energy_eV_per_atom": -2.856, "structure_is_from": "the Materials Project"}], "energy_above_that_mixture_meV_per_atom": 4}, "measured": ["Measured on Cs2AgF4 (phase not stated): optical gap 2.2 eV (charge-transfer absorption, optical absorption).", "Measured on Cs2AgF4 (phase not stated): optical gap 2.2 eV (optical absorption).", "Measured on Cs2AgF4 (K2NiF4-type layered perovskite, Cmce): saturation moment per atom 0.1143 μB (powder, 5 K, field-magnetization scan).", "Measured on Cs2AgF4 (Cmce): saturation moment per atom 0.1286 μB (saturation magnetization).", "Measured: volume 21.27 Å³/atom (diffraction)."], "structure": {"cell": {"a": 4.501, "c": 14.425}, "sites": [["Cs", "4e", 0, 0, 0.3564], ["Ag", "2a", 0, 0, 0], ["F", "4c", 0, 0.5, 0], ["F", "4e", 0, 0, 0.1485]], "relaxed_in": "r²SCAN", "before_relaxation": {"source": "a calculated one from the Materials Project", "space_group": "I4/mmm", "cell": {"a": 4.452, "c": 14.561}, "sites": [["Cs", "4e", 0, 0, 0.355], ["Ag", "2a", 0, 0, 0], ["F", "4c", 0, 0.5, 0], ["F", "4e", 0, 0, 0.1498]]}}, "notes_on_the_results": {"notes": ["Through its 6 F, Ag shares corners with 4 Ag (Ag–F–Ag 180°). That count leaves out Cs.", "The crystal lies 12 meV per atom above another structure of this formula, one from the Materials Project in space group Cmce. That structure has a formation energy of −2.323 eV per atom and 21.2 Å³ per atom, and is listed with 14 atoms in its primitive cell. On its own mesh of k-points, that structure's gap is 0.8 eV in r²SCAN (a full calculation may find another magnetic order, and a gap that differs by about 1 eV). The Materials Project or the COD lists a sample in that space group.", "The relaxed crystal is itself among the listed phases, one from the Materials Project, and the Materials Project or the COD lists a sample in its space group.", "The magnetic order is undecided, since the lowest states are too close to rank with confidence.", "The Ag ions lie on a symmetry axis and, by a rough count from the net moment, may have their d level partly filled, and no run started from a Jahn–Teller distortion that alternates from ion to ion. So r²SCAN could have missed a gap that needs such a distortion, or an order of the orbitals or charges.", "Its electrons could fill whole bands, but these overlap the next by at least 1.13 eV."]}, "run_times": {"relaxation_and_ground_state": ["The learned potential PET-MAD, first guess at the structure, which DFT may not use (7 atoms): 9 s on 4 vCPUs (AMD EPYC).", "r²SCAN single point, 8 runs: from 5 s (7 atoms, 243 k-points, light settings) to 22 s (14 atoms, 128 k-points, spin-polarised, light settings) on 4 vCPUs (Intel Xeon), summing to 97 s.", "r²SCAN single point, 6 runs (spin-polarised): from 7 s (14 atoms, 128 k-points, light settings) to 1.8 min (14 atoms, 512 k-points) on 16 vCPUs (Intel Xeon), summing to 3.4 min.", "r²SCAN relaxation, 2 runs (spin-polarised): 13 s (7 atoms, 288 k-points, 6 steps) and 56 s (28 atoms, 80 k-points, 5 steps) on 16 vCPUs (Intel Xeon).", "r²SCAN single point with band energies, 2 runs (7 atoms, 1,024 k-points, spin-polarised): 7 s (bands at 11 k-points) and 15 s (bands at 172 k-points) on 16 vCPUs (Intel Xeon).", "Together these used 86 vCPU-minutes."]}}